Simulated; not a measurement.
{"formula": "Hf2Co12B7", "space_group": "P-6", "property": "altermagnetism and spin splitting", "method": {"name": "r²SCAN", "program": "dft", "known_error": "Its classing of a given order agreed with a second analysis for all 137 antiferromagnets in our tests, so it is as sure as the calculated order and structure."}, "notes": ["The values leave out spin–orbit coupling.", "The remaining notes are on the crystal's structure and ground state.", "r²SCAN puts the magnetic metals Cr, Fe and Co too low in energy beside many of their compounds, so one that has been made can seem unstable, most of all where that element is among its competing phases.", "r²SCAN can give a metal moments that are too large, or that the real one lacks, and can choose the wrong order."], "caution": "The crystal's structure or ground state is in some doubt; see the notes after the results.", "structure": {"cell": {"a": 8.246, "c": 3.336}, "sites": [["Hf", "1a", 0, 0, 0], ["Hf", "1d", "1/3", "2/3", 0.5], ["Co", "3j", 0.0935, 0.3915, 0], ["Co", "3j", 0.3911, 0.2182, 0], ["Co", "3k", 0.0574, 0.7711, 0.5], ["Co", "3k", 0.5458, 0.1183, 0.5], ["B", "1e", "2/3", "1/3", 0], ["B", "3j", 0.0816, 0.6316, 0], ["B", "3k", 0.2674, 0.0504, 0.5]], "relaxed_in": "r²SCAN", "starting_structure": "a calculated one from the Alexandria database"}, "values": {"is_altermagnet": false, "largest_spin_moment_within_a_sphere_μB": 0.91}, "ground_state": {"method": "r²SCAN", "program": "dft", "energy_above_hull_meV_per_atom": 84, "magnetic_order": "antiferromagnetic", "kind_of_order_is_decided_in_this_method": false}, "notes_on_the_results": {"notes": ["In the calculated order, spins are parallel out to 4.27 Å, and opposed in 2/3 of the Co4–Co4 pairs at 5.59 Å and in 2/3 at 6.51 Å. That leaves out the Co atoms with smaller moments. An element's sites are numbered as they come in the structure. The real crystal's pattern can be another.", "It isn't an altermagnet, since a translation takes one spin's atoms to the other's, which makes the two spins' bands the same at every k-point. None of the orders that were searched is one.", "The remaining notes are on the crystal's structure and ground state.", "The magnetic order is undecided, since the lowest states are too close to rank with confidence."]}}